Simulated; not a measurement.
{"formula": "C7H4Ag2O6S", "space_group": "C2/c", "property": "relaxed structure and formation energy", "method": {"name": "r²SCAN+rVV10", "program": "dft", "known_error": "On molecular and organic crystals with hydrogen in our tests, none with a Hubbard U, it put 14 formation energies 0.1 eV per atom below their measured enthalpies, and made volumes 5% too small, on average. Its competing phases and elements may have used any of our builds. Put on one zero, their energies agreed within 0.13 meV per atom in nine of ten, but about one magnetic run in fifty ended in another state."}, "notes": ["The hull is built from a list of measured and predicted phases of these elements, in the same method. Most of those were relaxed by a learned potential and then loosely by DFT, which in a few left the potential's cell as it was.", "In our tests the cohesive energies of 22 transition metals missed by 0.4 eV per atom on average, and a compound carries its elements' errors in proportion.", "The formation energy leaves out zero-point energy, which matters with so much hydrogen.", "An organic compound can lie far above the hull and still keep, since its bonds change only over high barriers.", "The groups are judged by their atoms' distances, and leave out bonds to metals.", "A label such as Ag1 counts that element's sites, in the structure's order.", "The formation energy is relative to fcc Ag, H₂ molecules, graphite, O₂ molecules and orthorhombic S₈.", "Our list of phases has no other structure of this formula, so none was compared.", "r²SCAN+rVV10 puts Cu's and Ag's filled d levels too high, so such a compound's gap is typically 0.6 to 1.1 eV too narrow, and can close."], "caution": "Some of these results are doubtful; see the notes after them.", "structure": {"cell": {"a": 19.048, "b": 8.177, "c": 11.267, "beta": 106.7}, "sites": [["Ag", "8f", 0.0151, 0.1424, 0.4053], ["Ag", "8f", 0.0412, 0.4714, 0.1242], ["H", "8f", 0.1186, 0.1487, 0.9515], ["H", "8f", 0.149, 0.2449, 0.2633], ["H", "8f", 0.2366, 0.2925, 0.7971], ["H", "8f", 0.2404, 0.0885, 0.9576], ["C", "8f", 0.1279, 0.4465, 0.4393], ["C", "8f", 0.176, 0.0102, 0.5698], ["C", "8f", 0.1763, 0.1187, 0.6664], ["C", "8f", 0.1974, 0.4206, 0.4053], ["C", "8f", 0.1978, 0.3133, 0.3095], ["C", "8f", 0.2386, 0.2077, 0.7246], ["C", "8f", 0.2393, 0.006, 0.0323], ["O", "8f", 0.0394, 0.2121, 0.6155], ["O", "8f", 0.0687, 0.3991, 0.3589], ["O", "8f", 0.0783, 0.0235, 0.2509], ["O", "8f", 0.1138, 0.0754, 0.0192], ["O", "8f", 0.1188, 0.2497, 0.8252], ["O", "8f", 0.1318, 0.4886, 0.0413], ["S", "8f", 0.098, 0.1413, 0.718]], "relaxed_in": "r²SCAN+rVV10", "before_relaxation": {"source": "a measured one from the Crystallography Open Database", "space_group": "C2/c", "cell": {"a": 19.227, "b": 8.282, "c": 11.582, "beta": 106.27}, "sites": [["Ag", "8f", 0.0206, 0.1395, 0.4023], ["Ag", "8f", 0.0422, 0.4832, 0.128], ["H", "8f", 0.1214, 0.1211, 0.9544], ["H", "8f", 0.1564, 0.2656, 0.271], ["H", "8f", 0.2381, 0.2667, 0.7815], ["H", "8f", 0.2436, 0.0773, 0.9689], ["C", "8f", 0.125, 0.4499, 0.4374], ["C", "8f", 0.1782, 0.0065, 0.5676], ["C", "8f", 0.1777, 0.1115, 0.6621], ["C", "8f", 0.1947, 0.4256, 0.4053], ["C", "8f", 0.1976, 0.3226, 0.3121], ["C", "8f", 0.2393, 0.1959, 0.7198], ["C", "8f", 0.2427, 0.0102, 0.0329], ["O", "8f", 0.0422, 0.1998, 0.6096], ["O", "8f", 0.0674, 0.4013, 0.361], ["O", "8f", 0.0782, 0.0259, 0.2393], ["O", "8f", 0.1168, 0.0747, 0.0144], ["O", "8f", 0.1167, 0.2412, 0.8124], ["O", "8f", 0.1283, 0.4826, 0.0359], ["S", "8f", 0.0984, 0.1346, 0.7092]]}}, "values": {"formation_energy_eV_per_atom": -0.516, "energy_above_hull_meV_per_atom": 236, "cohesive_energy_eV_per_atom": 5.01, "band_gap_eV": 2.91, "gap_is_direct": true, "least_direct_gap_eV": 2.91, "density_g_per_cm3": 3.41, "volume_Å3_per_atom": 10.51, "magnetic_order": "none", "covalent_groups_of_non_metals_per_formula_unit": {"C7H4O6S": 1}, "dimensions_of_bonding": 3, "is_polar": false, "nearest_neighbours_Å": {"H–O": 0.99, "H–C": 1.08, "C–O": 1.25, "C–C": 1.38, "O–S": 1.46, "Ag–O": 2.19}, "neighbours": {"Ag1": "6 O at 2.33 to 2.87 Å and 1 Ag at 2.88 Å [1 more O at 3.07 Å]", "Ag2": "4 O (2 at 2.19 to 2.24 and 2 at 2.59 to 2.61 Å, the nearest two 158° apart) and 2 Ag at 2.83 and 2.88 Å [AgO₄, with angles of 77 to 158°]", "H1": "1 O at 0.99 Å, facing 1 O at 1.65 Å (O–H···O 171°)", "H2, H3 and H4": "1 C at 1.08 Å", "C1": "2 O at 1.25 and 1.29 Å (126° apart) and 1 C at 1.50 Å", "C2": "1 O at 1.35 Å and 2 C at 1.39 and 1.40 Å", "C3": "2 C at 1.39 and 1.40 Å (121° apart) and 1 S at 1.76 Å", "C4": "3 C (1 at 1.39, 1 at 1.40 and 1 at 1.50 Å)", "C5, C6 and C7": "1 H at 1.08 Å and 2 C at 1.38 to 1.40 Å (C–C–C 120°)", "O1 and O3": "1 S at 1.47 Å and 2 Ag at 2.33 to 2.59 Å", "O2": "1 C at 1.29 Å and 3 Ag (1 at 2.24, 1 at 2.46 and 1 at 2.61 Å)", "O4": "1 H at 0.99 Å, 1 C at 1.35 Å and 2 Ag at 2.64 and 2.87 Å", "O5": "1 S at 1.46 Å", "O6": "1 C at 1.25 Å and 1 Ag at 2.19 Å (C–O–Ag 125°)", "S": "3 O (1 at 1.46 and 2 at 1.47 Å) and 1 C at 1.76 Å"}, "shortest_distances_of_other_pairs_Å": {"Ag–S": 3.2}, "lowest_mixture_of_other_formulas": [{"formula": "CO2", "space_group": "Pa-3", "share_of_atoms": 0.3, "formation_energy_eV_per_atom": -1.384, "structure_is_from": "the Materials Project"}, {"formula": "H2O", "space_group": "R-3", "share_of_atoms": 0.3, "formation_energy_eV_per_atom": -1.067, "structure_is_from": "the Materials Project"}, {"formula": "C", "share_of_atoms": 0.25}, {"formula": "Ag2S", "space_group": "P2_1/c", "share_of_atoms": 0.15, "formation_energy_eV_per_atom": -0.107, "structure_is_from": "the Materials Project"}], "energy_above_that_mixture_meV_per_atom": 236}, "measured": ["Measured at 295 K: a = 19.227 Å, b = 8.282 Å, c = 11.582 Å and β = 106.27° (Inorganic Chemistry, 2011; COD 4327108). The relaxed volume is 5.1% smaller. In the measured cell, the relaxed fractional coordinates put every atom but H within 0.16 Å of its measured place, and every H within 0.29 Å. A measured place of H is often rough, above all where it was found with X-rays, which hardly see H and put it too near the atom that it is bonded to."], "notes_on_the_results": {"notes": ["DFT reaches this structure both by itself and after a learned potential has taken the relaxation's first steps. No distortion of lower symmetry was looked for, except any that an order of spins or orbitals brings, so the crystal may be unstable against one.", "Its volume ends 5% smaller than in the measured structure from which it began.", "Through its 6 O, Ag1 shares edges with 2 Ag, and corners with 3 Ag (Ag–O–Ag 76 to 116°) and 3 S. Through its 4 O, Ag2 shares an edge with 1 Ag, and corners with 3 Ag (Ag–O–Ag 76 to 116°) and 1 S. Through its 3 O, S shares corners with 4 Ag. That count leaves out C.", "No moments survive from a start with parallel spins.", "The band gap is direct, at Γ. The valence bands are as high at the zone-boundary point k = (1, 0, 0), to within 0.01 eV. Here k is in the reciprocal axes of the conventional cell."]}, "run_times": {"relaxation_and_ground_state": ["The learned potential PET-MAD, first guess at the structure, which DFT may not use (80 atoms): 48 s on 4 vCPUs (AMD EPYC).", "r²SCAN+rVV10 single point, 2 runs (80 atoms, 15 k-points, spin-polarised): 19 to 29 s each on 16 vCPUs (Intel Xeon).", "r²SCAN+rVV10 relaxation, 4 runs (80 atoms): from 16 s (9 k-points, 5 steps) to 85 s (15 k-points, 12 steps) on 16 vCPUs (Intel Xeon), summing to 2.9 min.", "r²SCAN+rVV10 single point with band energies, 2 runs (80 atoms, 15 k-points): 26 s (bands at 18 k-points) and 58 s (bands at 50 k-points) on 16 vCPUs (Intel Xeon).", "Together these used 85 vCPU-minutes."]}}